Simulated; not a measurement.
{"formula": "BaSr", "space_group": "Cmmm", "property": "magnetic moments under pressure", "method": {"name": "r²SCAN, from cells of slightly less and more volume with the shape and atoms relaxed, at 0 K", "program": "dft", "known_error": "In our tests of r²SCAN on three strongly magnetic metals, the net moment's fall with pressure was within 12% of the measured one in two of them, but three times too small in YFe₂, and in 29 crystals whose d ln m/d ln V was 1 or more, another meta-GGA found no magnetic order in half, and typically differed by a factor of two in the rest."}, "caution": "The crystal's structure or ground state is in some doubt; see the notes after the results.", "values": {"log_moment_slope_with_log_volume": 0.21, "hydrostatic_bulk_modulus_GPa": 10.2}, "structure": {"cell": {"a": 5.071, "b": 6.866, "c": 7.091}, "sites": [["Ba", "2a", 0, 0, 0], ["Sr", "2c", 0.5, 0, 0.5]], "relaxed_in": "r²SCAN", "starting_structure": "a calculated one from the Materials Project"}, "ground_state": {"method": "r²SCAN", "program": "dft", "energy_above_hull_meV_per_atom": 2, "magnetic_order": "ferromagnetic"}, "notes_on_the_results": {"notes": ["With 2% less and more volume (steps of 0.02 in ln V), and the shape and atoms relaxed, in the same magnetic order, the pressure changes by +0.21 and −0.20 GPa, which is a bulk modulus of 10.2 GPa. Each 1% of volume changes a by 0.28%, b by 0.36% and c by 0.36%.", "The integral of the spin density's size, which is 0.53 μB per atom, changes by −0.47% when squeezed and by +0.38% when stretched, so d ln m/d ln V is 0.21. The net moment changes by +0.006 and −0.006 μB per formula unit.", "The remaining notes are on the crystal's structure and ground state.", "DFT often gives a metal weak moments that the real one lacks, so this one's may not be real."]}, "run_times": {"this_property": ["r²SCAN relaxation in a fixed cell, 8 runs (2 atoms, 1,690 k-points, spin-polarised, 1 step): 19 to 27 s each on 16 vCPUs, summing to 3.3 min."]}}